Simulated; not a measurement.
{"formula": "FePd4Ag2", "space_group": "R-3m", "property": "magnetocrystalline anisotropy and orbital moments", "method": {"name": "r²SCAN with spin–orbit coupling, in the projected form, by second variation, summed by tetrahedra", "program": "dft", "known_error": "On 20 ferromagnetic metals in our tests, given their measured structures and orders, it had the measured easy direction for 16 and the anisotropy constant within a factor of two for 10, but another order can reverse its sign. r²SCAN has no unique form for spins that can tilt. On 60 random magnets with small cells, in the DFT code but with smearing, older PAW data and coarser k-meshes, the spin–orbit part in its multicollinear form, which we trust less, differed from the projected form's by a median of 21%, and had the other sign for 6. In the projected form, second variation came within 10% of self-consistent runs for 56 of the 58 of those that had both."}, "notes": ["These values belong to the calculated collinear order, which may well not be the real one, and another order would have others.", "The anisotropy is for 0 K, and includes the dipolar energy. We haven't tested the orbital moments against measurements.", "An element's sites are numbered as they come in the structure.", "The remaining notes are on the crystal's structure and ground state.", "r²SCAN puts the magnetic metals Cr, Fe and Co too low in energy beside many of their compounds, so one that has been made can seem unstable, most of all where that element is among its competing phases.", "r²SCAN can give a metal moments that are too large, or that the real one lacks, and can choose the wrong order."], "caution": "The crystal's structure or ground state is in some doubt; see the notes after the results.", "structure": {"cell": {"a": 2.791, "c": 47.351}, "sites": [["Fe", "3a", 0, 0, 0], ["Pd", "6c", 0, 0, 0.1426], ["Pd", "6c", 0, 0, 0.29], ["Ag", "6c", 0, 0, 0.427]], "relaxed_in": "r²SCAN", "starting_structure": "a calculated one from the Alexandria database"}, "values": {"anisotropy_constant_MJ_per_m3": -0.02, "anisotropy_energy_meV_per_magnetic_atom": -0.013, "easy_plane_at_right_angles_to": "c", "direction_is_clear_of_the_k_point_error": false, "orbital_moments_μB": {"spins along c": {"Fe": 0.076, "Pd2": 0.029}, "spins along a": {"Fe": 0.046, "Pd2": 0.031}}}, "ground_state": {"method": "r²SCAN", "program": "dft", "energy_above_hull_meV_per_atom": 63, "magnetic_order": "antiferromagnetic", "kind_of_order_is_decided_in_this_method": false}, "notes_on_the_results": {"notes": ["In the calculated order, spins are parallel out to 15.54 Å, and opposed in all of the Fe–Fe pairs at 15.87 Å and in all at 16.11 Å. The real crystal's pattern can be another.", "Spin–orbit coupling is added to the collinear state by second variation. In r²SCAN the spin moments within atomic spheres are Fe ±3.31, Pd2 ±0.25 μB.", "The spins come out lying in the plane at right angles to c. Along c they cost 0.0131 meV per magnetic atom more, so K = −0.0198 MJ/m³, to within about 0.0371 from the k-points and how they are summed. K is too near its error, so which direction is easier isn't settled.", "In meV per magnetic atom, the energy along a less that along c is made of +0.156 from spin–orbit coupling in second variation with smearing, +0.049 from removing the smearing and −0.218 from the dipolar fields between the atoms (without a sample's shape). Half the change in each element's spin–orbit energy is Fe +0.221, Pd −0.032, Ag −0.007. That splits what two elements cause together equally between them, and would add up to the first part if second order were exact.", "Orbital moments are means over a site's atoms, projected on orthogonalised (Löwdin) atomic orbitals, in second variation, and positive where parallel to the atom's spin.", "The dipolar part is summed over the spin density of the run without spin–orbit coupling. It leaves out each atom's field on itself, taking an atom to be all the points that lie nearest to it. With touching spheres as the atoms, it would be −0.216 meV per magnetic atom, in place of −0.218.", "In its projected form, r²SCAN sees the spin density only along the direction that is being tested, so a tilt of the spins away from that direction has no exchange field.", "The finest k-mesh has 1,352 points. The directions' energies are summed on it by tetrahedra, which have no smearing but converge more slowly with the k-mesh. The density, the spin and orbital moments and the elements' shares have a Gaussian smearing of 0.1 eV. The PAW data and the cutoff, of 561 eV, are the defaults of the DFT code.", "The remaining notes are on the crystal's structure and ground state.", "The magnetic order is undecided, since the lowest states are too close to rank with confidence."]}, "run_times": {"this_property": ["r²SCAN single point (14 atoms, 169 k-points, spin-polarised): 27 s on 4 vCPUs (Intel Xeon).", "NumPy and SciPy, dipolar sum over the spin density: 9 s on 4 vCPUs (Intel Xeon).", "r²SCAN single point with force-theorem magnetic anisotropy, continued from the converged state, 2 runs (14 atoms, 169 k-points, spin-polarised): 2.2 min and 6.8 min (1,352-point k-mesh for the non-self-consistent bands) on 4 vCPUs (Intel Xeon).", "Together these used 38 vCPU-minutes."]}}